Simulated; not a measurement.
{"formula": "Ho2RuB6", "space_group": "Pbam", "property": "vacancy", "of": {"defect": "Ru vacancy", "charge": 0}, "method": {"name": "r²SCAN supercell, relaxed in a fixed cell", "program": "our DFT code", "known_error": "In 25 pure metals the vacancy's energy was 0.3 eV from the measured one on average and up to 1.1 eV off; no alloy or metallic compound was checked, and of magnetic compounds only two oxides, whose O vacancies were 0.3 and 0.9 eV too high."}, "notes": ["It is in a supercell of 108 atoms that repeats every 9.8 Å.", "The 4f electrons of Ho are held in the core, so their moments are left out, and their number can't change beside a vacancy.", "In the compound the chemical potential of Ru is at most its element's, and wherever it is lower, the vacancy costs less by as much.", "The remaining notes are on the crystal's structure and ground state.", "Ho is calculated as trivalent, with its 4f electrons held in the core, so their moment and levels are left out. Its PAW file is pslibrary's, regenerated with an added f projector that was set by agreement with VASP."], "caution": "Some of these results are doubtful; see the notes after them.", "values": {"formation_energy_with_its_atom_put_in_its_element_eV": 3.48, "the_same_with_no_atom_moved_eV": 3.81, "element_as": "hcp Ru (space group P6_3/mmc)", "change_of_net_moment_without_4f_moments_muB": 0.0}, "structure": {"cell": {"a": 9.098, "b": 11.461, "c": 3.64}, "sites": [["Ho", "4g", 0.0562, 0.1272, 0], ["Ho", "4g", 0.1777, 0.4141, 0], ["Ru", "4g", 0.1378, 0.6789, 0], ["B", "4h", 0.0166, 0.2872, 0.5], ["B", "4h", 0.0537, 0.5672, 0.5], ["B", "4h", 0.1104, 0.9695, 0.5], ["B", "4h", 0.132, 0.8147, 0.5], ["B", "4h", 0.2093, 0.2336, 0.5], ["B", "4h", 0.2476, 0.58, 0.5]], "relaxed_in": "r²SCAN", "starting_structure": "a calculated one from the Materials Project"}, "ground_state": {"method": "r²SCAN", "program": "our DFT code", "energy_above_hull_meV_per_atom": 0, "magnetic_order_without_4f_moments": "none"}, "notes_on_the_results": {"notes": ["The energy with no atom moved is rough, since it adds the gain by relaxing as found on the relaxation's coarser k-points.", "Relaxing moves the nearest atoms: 10 B by 0.04 Å outwards on average.", "The final run's finer k-points raised the vacancy's energy by 0.08 eV, which is included. A learned potential (PET-OMat) gave DFT its first guess, and found no other low minimum by pushing the atoms around this vacancy."]}, "run_times": {"this_property": ["The learned potential PET-OMat, relaxations of a supercell with a vacancy (107 atoms, 1 defect position): 35 s on 16 vCPUs (Intel Xeon).", "Our DFT code, r²SCAN relaxation in a fixed cell, 2 runs (18 k-points): 86 s (108 atoms, 4 steps) and 2.6 min (107 atoms, 6 steps) on 16 vCPUs (Intel Xeon).", "Our DFT code, r²SCAN single point, 5 runs: from 65 s (36 atoms, 420 k-points) to 12 min (107 atoms, 140 k-points) on 16 vCPUs (Intel Xeon), summing to 19 min.", "Our DFT code, r²SCAN single point (36 atoms, 54 k-points): 52 s on 4 vCPUs (Intel Xeon).", "Together these used 6.4 vCPU-hours.", "Its runs, timed or not, include those on the perfect crystal, but not any shared ones behind its element's energy."]}}